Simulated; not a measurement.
{"formula": "MnPd6Ga2", "space_group": "C2/m", "property": "magnetic moments under pressure", "method": {"name": "r²SCAN, from cells of slightly less and more volume with the shape and atoms relaxed, at 0 K", "program": "dft", "known_error": "In our tests of r²SCAN on three strongly magnetic metals, the net moment's fall with pressure was within 12% of the measured one in two of them, but three times too small in YFe₂, and in 29 crystals whose d ln m/d ln V was 1 or more, another meta-GGA found no magnetic order in half, and typically differed by a factor of two in the rest."}, "notes": ["The remaining notes are on the crystal's structure and ground state.", "r²SCAN can give a metal moments that are too large, or that the real one lacks, and can choose the wrong order."], "structure": {"cell": {"a": 8.28, "b": 4.053, "c": 8.048, "beta": 101.91}, "sites": [["Mn", "2a", 0, 0, 0], ["Pd", "4i", 0.006, 0, 0.3191], ["Pd", "4i", 0.3374, 0, 0.4452], ["Pd", "4i", 0.3386, 0, 0.0989], ["Ga", "4i", 0.3168, 0, 0.7612]], "relaxed_in": "r²SCAN", "starting_structure": "a calculated one from the Alexandria database"}, "values": {"log_moment_slope_with_log_volume": 0.26, "hydrostatic_bulk_modulus_GPa": 163}, "ground_state": {"method": "r²SCAN", "program": "dft", "energy_above_hull_meV_per_atom": 71, "magnetic_order": "antiferromagnetic"}, "notes_on_the_results": {"notes": ["With 2% less and more volume (steps of 0.02 in ln V), and the shape and atoms relaxed, in the same magnetic order, the pressure changes by +3.44 and −3.09 GPa, which is a bulk modulus of 163 GPa. Each 1% of volume changes a by 0.35%, b by 0.32% and c by 0.33%, and the angles too.", "The integral of the spin density's size, which is 0.54 μB per atom, changes by −0.53% when squeezed and by +0.51% when stretched, so d ln m/d ln V is 0.26."]}, "run_times": {"this_property": ["r²SCAN relaxation in a fixed cell, 9 runs (18 atoms, 336 k-points, spin-polarised): from 26 s (2 steps) to 2.0 min (4 steps) on 16 vCPUs, summing to 12 min."]}}